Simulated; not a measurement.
{"formula": "HfRhAu", "space_group": "I4mm", "property": "Bader charges", "method": {"name": "r²SCAN, with Bader's analysis of the density", "program": "our DFT code", "known_error": "In our tests on over 100 crystals, our DFT code's and VASP's mean charges of an element differed by 0.01 e in the median, and by about 0.3 e at most, in perchlorates, where our DFT code's match a calculation with all the electrons."}, "notes": ["A Bader charge is not an oxidation state: in a salt it's usually smaller, and in an alloy it also counts how the atoms share the space.", "Our own script averages the atoms' charges, and gives any maximum of the density on a bond between two like atoms of a non-metal or metalloid to those atoms.", "Electrons between the atoms, as in an electride, count as an atom's unless the density has a maximum there.", "The values leave out spin–orbit coupling."], "values": {"mean_charges_e": {"Hf": 1.8, "Rh": -0.87, "Au": -0.93}, "mean_basin_volumes_Å3": {"Hf": 12.5, "Rh": 18.6, "Au": 20.7}}, "structure": {"cell": {"a": 3.405, "c": 8.925}, "sites": [["Hf", "2a", 0, 0, 0], ["Rh", "2a", 0, 0, 0.3557], ["Au", "2a", 0, 0, 0.675]], "relaxed_in": "r²SCAN", "starting_structure": "a calculated one from the Open Quantum Materials Database"}, "ground_state": {"method": "r²SCAN", "program": "our DFT code", "energy_above_hull_meV_per_atom": 37, "magnetic_order": "none"}, "run_times": {"this_property": ["Our DFT code, r²SCAN single point with Bader charges (3 atoms, 4,000 k-points): 17 s on 4 vCPUs (AMD EPYC)."]}}